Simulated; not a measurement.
{"series": "AlN with n Ca on cation sites and n Zr on cation sites, in a cell of 48 formula units, as a film at +3% strain", "what_changes": "the number n", "about": "These values are gathered from the members' own records, and the series may have further members that aren't given here. A pair of members is compared in the methods that have both. The methods disagree on it if two put it in opposite orders, each by more than any stated margin, and it's otherwise too close to tell if one is within that margin. Signs are counted likewise. A percentage is null where the mean size is within the margin. Agreement between methods doesn't show that they're right.", "quantities": [{"quantity": "the wurtzite phase's gap, in eV", "methods_and_checks": ["DFT, from structures that the learned potential PET-MAD proposed. Each semilocal functional has its own relaxations, and any other method is a single point on those of r²SCAN+rVV10. A film is a bulk cell, strained from its own composition's stress-free wurtzite phase. The gap counts a defect's level. The nearest checks against measurements follow. The HSE06 gap, against AlScN, AlBN, AlYN and ZnMgO films: 12% off on 13 values (mark 10%); the changes are 39% off; 7 of 8 go the right way. This missed our marks."], "members": [{"member": "n = 0 (Al48N48)", "r²SCAN+rVV10": 4.26, "r²SCAN": 4.27, "PBEsol": 3.51, "LDA": 3.8, "HSE06": 4.99, "G₀W₀@r²SCAN": 5.73}, {"member": "n = 4 (Al40Ca4Zr4N48)", "r²SCAN+rVV10": 2.59, "r²SCAN": 2.6, "PBEsol": 2.21, "LDA": 2.18, "HSE06": 3.41}, {"member": "n = 8 (Al32Ca8Zr8N48)", "r²SCAN+rVV10": 1.77, "r²SCAN": 1.8, "PBEsol": 1.42, "LDA": 1.34, "HSE06": 2.53}], "agreement": {"margin": 0.03, "all methods": {"on_each_member's_sign": {"agree": 3, "disagree": 0}, "on_each_pair's_order": {"agree": 3, "disagree": 0}}, "r²SCAN against r²SCAN+rVV10": {"on_each_member's_sign": {"agree": 3, "disagree": 0}, "on_each_pair's_order": {"agree": 3, "disagree": 0}, "mean_difference": 0.0167, "mean_absolute_difference_as_percent_of_the_mean_size": 0.6, "mean_absolute_difference_in_changes_between_members_as_percent_of_their_mean_size": 0.8}, "PBEsol against r²SCAN+rVV10": {"on_each_member's_sign": {"agree": 3, "disagree": 0}, "on_each_pair's_order": {"agree": 3, "disagree": 0}, "mean_difference": -0.493, "mean_absolute_difference_as_percent_of_the_mean_size": 17.2, "mean_absolute_difference_in_changes_between_members_as_percent_of_their_mean_size": 16.1}, "LDA against r²SCAN+rVV10": {"on_each_member's_sign": {"agree": 3, "disagree": 0}, "on_each_pair's_order": {"agree": 3, "disagree": 0}, "mean_difference": -0.433, "mean_absolute_difference_as_percent_of_the_mean_size": 15.1, "mean_absolute_difference_in_changes_between_members_as_percent_of_their_mean_size": 2.0}, "HSE06 against r²SCAN+rVV10": {"on_each_member's_sign": {"agree": 3, "disagree": 0}, "on_each_pair's_order": {"agree": 3, "disagree": 0}, "mean_difference": 0.77, "mean_absolute_difference_as_percent_of_the_mean_size": 26.8, "mean_absolute_difference_in_changes_between_members_as_percent_of_their_mean_size": 3.6}}}, {"quantity": "the barrier to uniform reversal by the layered hexagonal structure, in meV per formula unit", "methods_and_checks": ["DFT, from structures that the learned potential PET-MAD proposed. Each semilocal functional has its own relaxations, and any other method is a single point on those of r²SCAN+rVV10. A film is a bulk cell, strained from its own composition's stress-free wurtzite phase. A barrier is its top over the starting state, so it leaves out the larger climb from any lower structure on the way. Barriers have no measured values. The nearest checks against measurements follow, for r²SCAN+rVV10. The steepest slope of a uniform reversal's energy against its polarisation, in stress-free cells, against alloy films' coercive fields: 4.0 times as large on 9 values (mark 50%). This missed our marks. In clamped AlScN it's 6 times. Films switch by nuclei and moving walls. That slope's relative changes, against those of coercive fields: the changes are 39% off; 12 of 14 go the right way. This met our marks."], "members": [{"member": "n = 0 (Al48N48)", "r²SCAN+rVV10": 212.6, "r²SCAN": 221.2, "PBEsol": 183.5, "LDA": 182.8, "HSE06": 211.9, "RPA@r²SCAN": 219.0}, {"member": "n = 4 (Al40Ca4Zr4N48)", "r²SCAN+rVV10": 181.8, "r²SCAN": 190.0, "PBEsol": 144.5, "LDA": 141.2, "HSE06": 179.5}, {"member": "n = 8 (Al32Ca8Zr8N48)", "r²SCAN+rVV10": 151.8, "r²SCAN": 161.7, "PBEsol": 114.7, "LDA": 108.6, "HSE06": 151.7}], "agreement": {"margin": 2.0, "all methods": {"on_each_member's_sign": {"agree": 3, "disagree": 0}, "on_each_pair's_order": {"agree": 3, "disagree": 0}}, "r²SCAN against r²SCAN+rVV10": {"on_each_member's_sign": {"agree": 3, "disagree": 0}, "on_each_pair's_order": {"agree": 3, "disagree": 0}, "mean_difference": 8.9, "mean_absolute_difference_as_percent_of_the_mean_size": 4.9, "mean_absolute_difference_in_changes_between_members_as_percent_of_their_mean_size": 2.8}, "PBEsol against r²SCAN+rVV10": {"on_each_member's_sign": {"agree": 3, "disagree": 0}, "on_each_pair's_order": {"agree": 3, "disagree": 0}, "mean_difference": -34.5, "mean_absolute_difference_as_percent_of_the_mean_size": 18.9, "mean_absolute_difference_in_changes_between_members_as_percent_of_their_mean_size": 13.5}, "LDA against r²SCAN+rVV10": {"on_each_member's_sign": {"agree": 3, "disagree": 0}, "on_each_pair's_order": {"agree": 3, "disagree": 0}, "mean_difference": -37.9, "mean_absolute_difference_as_percent_of_the_mean_size": 20.8, "mean_absolute_difference_in_changes_between_members_as_percent_of_their_mean_size": 22.0}, "HSE06 against r²SCAN+rVV10": {"on_each_member's_sign": {"agree": 3, "disagree": 0}, "on_each_pair's_order": {"agree": 3, "disagree": 0}, "mean_difference": -1.03, "mean_absolute_difference_as_percent_of_the_mean_size": 0.6, "mean_absolute_difference_in_changes_between_members_as_percent_of_their_mean_size": 3.6}}}, {"quantity": "the barrier on the lowest free path found, in meV per formula unit", "methods_and_checks": ["DFT, from structures that the learned potential PET-MAD proposed. Each semilocal functional has its own relaxations, and any other method is a single point on those of r²SCAN+rVV10. A film is a bulk cell, strained from its own composition's stress-free wurtzite phase. A barrier is its top over the starting state, so it leaves out the larger climb from any lower structure on the way. On a free path the rows of atoms needn't reverse in step, so its barrier depends on the cell's size. The main method is r²SCAN+rVV10. The other methods have only the saddle that is highest in the main one. Barriers have no measured values. The nearest checks against measurements follow, for r²SCAN+rVV10. The steepest slope of a uniform reversal's energy against its polarisation, in stress-free cells, against alloy films' coercive fields: 4.0 times as large on 9 values (mark 50%). This missed our marks. In clamped AlScN it's 6 times. Films switch by nuclei and moving walls. That slope's relative changes, against those of coercive fields: the changes are 39% off; 12 of 14 go the right way. This met our marks."], "members": [{"member": "n = 0 (Al48N48)", "r²SCAN+rVV10": 81.3, "r²SCAN": 78.8, "PBEsol": 78.1, "LDA": 80.9, "HSE06": 79.1}, {"member": "n = 4 (Al40Ca4Zr4N48)", "r²SCAN+rVV10": 59.2, "r²SCAN": 57.3, "PBEsol": 55.7, "LDA": 57.5, "HSE06": 56.5}, {"member": "n = 8 (Al32Ca8Zr8N48)", "r²SCAN+rVV10": 34.3, "r²SCAN": 34.3, "PBEsol": 30.4, "LDA": 29.5, "HSE06": 33.8}], "agreement": {"margin": 2.0, "all methods": {"on_each_member's_sign": {"agree": 3, "disagree": 0}, "on_each_pair's_order": {"agree": 3, "disagree": 0}}, "r²SCAN against r²SCAN+rVV10": {"on_each_member's_sign": {"agree": 3, "disagree": 0}, "on_each_pair's_order": {"agree": 3, "disagree": 0}, "mean_difference": -1.47, "mean_absolute_difference_as_percent_of_the_mean_size": 2.5, "mean_absolute_difference_in_changes_between_members_as_percent_of_their_mean_size": 5.3}, "PBEsol against r²SCAN+rVV10": {"on_each_member's_sign": {"agree": 3, "disagree": 0}, "on_each_pair's_order": {"agree": 3, "disagree": 0}, "mean_difference": -3.53, "mean_absolute_difference_as_percent_of_the_mean_size": 6.1, "mean_absolute_difference_in_changes_between_members_as_percent_of_their_mean_size": 1.5}, "LDA against r²SCAN+rVV10": {"on_each_member's_sign": {"agree": 3, "disagree": 0}, "on_each_pair's_order": {"agree": 3, "disagree": 0}, "mean_difference": -2.3, "mean_absolute_difference_as_percent_of_the_mean_size": 3.9, "mean_absolute_difference_in_changes_between_members_as_percent_of_their_mean_size": 9.4}, "HSE06 against r²SCAN+rVV10": {"on_each_member's_sign": {"agree": 3, "disagree": 0}, "on_each_pair's_order": {"agree": 3, "disagree": 0}, "mean_difference": -1.8, "mean_absolute_difference_as_percent_of_the_mean_size": 3.1, "mean_absolute_difference_in_changes_between_members_as_percent_of_their_mean_size": 4.7}}}, {"quantity": "the polarisation that reverses by the layered hexagonal structure, in μC/cm²", "methods_and_checks": ["DFT, from structures that the learned potential PET-MAD proposed. Each semilocal functional has its own relaxations, and any other method is a single point on those of r²SCAN+rVV10. A film is a bulk cell, strained from its own composition's stress-free wurtzite phase. The nearest checks against measurements follow, for r²SCAN+rVV10. The polarisation, against the remanent one of AlScN, AlBN, AlYN, AlGdN, GaScN and ZnMgO films: 7% off on 15 values (mark 10%); the changes are 37% off; 6 of 6 go the right way. This met our marks."], "members": [{"member": "n = 0 (Al48N48)", "r²SCAN+rVV10": 121.0, "r²SCAN": 120.8, "PBEsol": 119.1, "LDA": 120.9}, {"member": "n = 4 (Al40Ca4Zr4N48)", "r²SCAN+rVV10": 105.5, "r²SCAN": 106.0, "PBEsol": 103.0, "LDA": 103.7}, {"member": "n = 8 (Al32Ca8Zr8N48)", "r²SCAN+rVV10": 93.7, "r²SCAN": 94.5, "PBEsol": 90.9, "LDA": 90.7}], "agreement": {"margin": 0.3, "all methods": {"on_each_member's_sign": {"agree": 3, "disagree": 0}, "on_each_pair's_order": {"agree": 3, "disagree": 0}}, "r²SCAN against r²SCAN+rVV10": {"on_each_member's_sign": {"agree": 3, "disagree": 0}, "on_each_pair's_order": {"agree": 3, "disagree": 0}, "mean_difference": 0.367, "mean_absolute_difference_as_percent_of_the_mean_size": 0.5, "mean_absolute_difference_in_changes_between_members_as_percent_of_their_mean_size": 3.7}, "PBEsol against r²SCAN+rVV10": {"on_each_member's_sign": {"agree": 3, "disagree": 0}, "on_each_pair's_order": {"agree": 3, "disagree": 0}, "mean_difference": -2.4, "mean_absolute_difference_as_percent_of_the_mean_size": 2.2, "mean_absolute_difference_in_changes_between_members_as_percent_of_their_mean_size": 3.3}, "LDA against r²SCAN+rVV10": {"on_each_member's_sign": {"agree": 3, "disagree": 0}, "on_each_pair's_order": {"agree": 3, "disagree": 0}, "mean_difference": -1.63, "mean_absolute_difference_as_percent_of_the_mean_size": 1.5, "mean_absolute_difference_in_changes_between_members_as_percent_of_their_mean_size": 10.6}}}]}